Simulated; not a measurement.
{"formula": "CaMg9Au2", "space_group": "I4_1/amd", "property": "plasma frequency and Fermi velocity", "method": {"name": "r²SCAN", "program": "The DFT code and BoltzTraP2 26.3.1", "known_error": "In our tests on 28 metals, its plasma frequencies missed the measured ones by 13% in the median and were mostly too high, most of all in the magnets Fe and FeSn, at 1.7 and 2.6 times the measured."}, "notes": ["BoltzTraP2 interpolated the bands from 1881 irreducible k-points. The sums over the Fermi surface are at 300 K, without spin–orbit coupling. The plasma frequency is Drude's, unscreened. All electrons are taken to have one mean free path λ, which isn't calculated. Correlations that make electrons heavier are left out."], "values": {"plasma_frequency_eV": 3.77, "rms_fermi_velocity_1e5_m_per_s": 5.13, "resistivity_times_mean_free_path_1e-16_ohm_m2": 19.5, "lowest_plasma_frequency_eV": 2.92, "highest_plasma_frequency_eV": 4.12, "resistivity_times_mean_free_path_along_best_axis_1e-16_ohm_m2": 16.7, "resistivity_times_mean_free_path_along_worst_axis_1e-16_ohm_m2": 29.3}, "structure": {"origin_choice": 2, "cell": {"a": 11.881, "c": 7.577}, "sites": [["Ca", "4a", 0, 0.75, 0.125], ["Mg", "4b", 0, 0.25, 0.375], ["Mg", "32i", 0.1228, 0.0514, 0.1888], ["Au", "8d", 0, 0, 0.5]], "relaxed_in": "r²SCAN", "starting_structure": "a calculated one from the Alexandria database"}, "ground_state": {"method": "r²SCAN", "program": "dft", "energy_above_hull_meV_per_atom": 40, "magnetic_order": "none"}, "notes_on_the_results": {"notes": ["The plasma frequency is 4.12 eV in the ab plane and 2.92 along c, with a root mean square of 3.77. On their own k-mesh, these sums have 0.46 states per eV and atom at the Fermi level.", "The resistivity times λ is 16.7 × 10⁻¹⁶ Ω m² in the ab plane and 29.3 along c, with a harmonic mean of 19.5."]}, "run_times": {"this_property": ["r²SCAN single point with band energies, 12 runs (24 atoms, 96 k-points): from 24 s (bands at 26 k-points) to 3.1 min (bands at 940 k-points) on 16 vCPUs, summing to 18 min.", "BoltzTraP2, band interpolation and Boltzmann transport, 6 runs (24 atoms, 9 bands): from 3 s (26 irreducible k-points) to 35 s (1,881 irreducible k-points) on 4 vCPUs (AMD EPYC), summing to 62 s.", "Together these used 4.8 vCPU-hours."]}}